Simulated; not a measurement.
{"formula": "Mg4Ir7P6", "space_group": "Im-3m", "property": "Bader charges", "method": {"name": "r²SCAN, with Bader's analysis of the density", "program": "our DFT code", "known_error": "In our tests on over 100 crystals, our DFT code's and VASP's mean charges of an element differed by 0.01 e in the median, and by about 0.3 e at most, in perchlorates, where our DFT code's match a calculation with all the electrons."}, "notes": ["Sites are numbered by element in the order of the structure's list, and are given only where an element's atoms differ by 0.05 e or more.", "A Bader charge is not an oxidation state: in a salt it's usually smaller, and in an alloy it also counts how the atoms share the space.", "Our own script averages the atoms' charges, and gives any maximum of the density on a bond between two like atoms of a non-metal or metalloid to those atoms.", "Electrons between the atoms, as in an electride, count as an atom's unless the density has a maximum there.", "The values leave out spin–orbit coupling."], "values": {"mean_charges_e": {"Mg": 1.68, "Ir": -0.65, "P": -0.37}, "charges_of_unlike_sites_e": {"Ir1": -0.17, "Ir2": -0.73}, "mean_basin_volumes_Å3": {"Mg": 5.2, "Ir": 18.5, "P": 15.8}}, "structure": {"cell": {"a": 7.884}, "sites": [["Mg", "8c", 0.25, 0.25, 0.25], ["Ir", "2a", 0, 0, 0], ["Ir", "12d", 0.25, 0, 0.5], ["P", "12e", 0.3197, 0, 0]], "relaxed_in": "r²SCAN", "starting_structure": "a calculated one from the Open Quantum Materials Database"}, "ground_state": {"method": "r²SCAN", "program": "our DFT code", "energy_above_hull_meV_per_atom": 0, "magnetic_order": "none"}, "run_times": {"this_property": ["Our DFT code, r²SCAN single point with Bader charges (17 atoms, 8×8×8 k-mesh): 38 s on 4 vCPUs (AMD EPYC)."]}}